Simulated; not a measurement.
{"formula": "BaAg2SnS4", "space_group": "I222", "property": "a calculation that gave no result", "of": "the paramagnet's gap, local moments and mass enhancement, from its d electrons' repulsion", "method": {"name": "DFT+DMFT, starting from the crystal as relaxed in r²SCAN", "program": "Quantum ESPRESSO 7.5", "settings": {"double_counting": "fixed", "bands": "pbesol", "kelvin": 600, "anion_u": true}, "in_general": "Dynamical mean-field theory solves open d shells' density–density repulsion by quantum Monte Carlo, without magnetic order, spin–orbit coupling or correlations between atoms. It starts from DFT, with a fixed U lowering anions' p levels. U is from linear response (±0.5 eV), and J 70% of the atom's. Gaps are mostly within 1 eV of measurement (Fe₂O₃'s is nearly doubled), γ within about threefold. Some Mott insulators stay metallic. This calculation starts from PBEsol's bands. In our tests its gaps on r²SCAN's and PBEsol's bands differed by up to about 0.8 eV, either way. On r²SCAN's its γ was lower in 9 of 10 metals, typically by 15%, and so further below measurement in 8. On r²SCAN's bands over a third of the high-spin oxides of Mn, Fe and Co didn't settle, and so got no values. On PBEsol's, the fluoride MnF₂'s gap is 2 to 4 eV too narrow. Quantum ESPRESSO gives the bands and U. TRIQS gives the orbitals and lattice sums, and w2dynamics the Monte Carlo, which TRIQS repeats. Our own scripts run the loop, fit the self-energy, and derive gaps, masses and γ."}, "notes": ["Its times may leave out other runs that it had begun."], "structure": {"cell": {"a": 6.862, "b": 7.232, "c": 8.188}, "sites": [["Ag", "4i", 0, 0, 0.3134], ["Ba", "2b", 0.5, 0, 0], ["Sn", "2d", 0, 0.5, 0], ["S", "8k", 0.2031, 0.3088, 0.1701]], "relaxed_in": "r²SCAN", "starting_structure": "a measured one from the Crystallography Open Database"}, "notes_on_the_results": {"notes": ["In PBEsol without spin, the d shell of Ag has under 0.25 states in the nearest 1.5 eV of the filled bands or of the empty ones. That is this method's cut-off, so it finds no open shell to correlate."]}, "run_times": {"this_calculation": ["Quantum ESPRESSO, PBEsol ground state with its orbital projections (8 atoms): 19 s on 16 vCPUs (AMD EPYC)."]}}